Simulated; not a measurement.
{"formula": "PbI2", "space_group": "R-3m", "property": "band gap", "method": {"name": "HSE06, without phonons or spin–orbit coupling, but for the values that name the coupling", "program": "dft", "known_error": "In our tests on ten halides of Tl or Pb, HSE06 without spin–orbit coupling missed the measured gap by 0.3 eV on average, either way."}, "notes": ["The change that spin–orbit coupling makes to the gap is from HSE06 made self-consistent with it.", "In our tests on five halides of Tl or Pb, HSE06's gap with the coupling was 0.4 to 1.0 eV narrower than the measured one.", "Coordinates of k are in the reciprocal axes of the conventional cell."], "values": {"band_gap_eV": 2.95, "gap_type": "direct", "valence_top_at": "zone-boundary point k = (0, 0, 1.5)", "conduction_bottom_at": "zone-boundary point k = (0, 0, 1.5)", "least_direct_gap_eV": 2.95, "band_gap_with_spin_orbit_eV": 2.07, "least_direct_gap_with_spin_orbit_eV": 2.07}, "measured": ["Measured on PbI2 (hexagonal, P-3m1): band gap 2.3 eV (300 K, direct).", "Measured on PbI2 (2H, P-3m1): band gap 2.55 eV (single crystal, 4.5 K, extrapolated from n = 2, 3 exciton lines, E perpendicular to c, exciton series limit).", "Measured on PbI2 (hexagonal, P-3m1): band gap 2.32 eV (298 K).", "Measured on PbI2 (2H, P-3m1): band gap 2.53 eV.", "Measured on PbI2 (P-3m1): band gap 2.32 eV (298 K, direct)."], "structure": {"cell": {"a": 4.561, "c": 21.282}, "sites": [["Pb", "3a", 0, 0, 0], ["I", "6c", 0, 0, 0.245]], "relaxed_in": "r²SCAN+rVV10", "starting_structure": "a measured one from the Crystallography Open Database"}, "ground_state": {"method": "r²SCAN+rVV10", "program": "dft", "energy_above_hull_meV_per_atom": 0, "band_gap_eV": 2.6, "band_gap_with_spin_orbit_eV": 1.75, "magnetic_order": "none"}, "run_times": {"this_property": ["HSE06 single point with band energies (3 atoms, 108 k-points, bands at 2 k-points): 29 s on 16 vCPUs (Intel Xeon).", "HSE06 single point (3 atoms, 32 k-points): 7 s on 16 vCPUs (AMD EPYC).", "HSE06+SOC single point (3 atoms, 32 k-points): 31 s on 16 vCPUs (AMD EPYC).", "Together these used 18 vCPU-minutes."]}}